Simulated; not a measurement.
{"material": "amorphous SiO₂/largely crystalline HfO₂ with an oxide layer of 50% Al and 50% Ga", "family": "dipole layers between amorphous silica and largely crystalline hafnia", "design": {"dopant": "Ga", "codopant": "Al", "share": 50}, "added_cations_1e14_per_cm2": {"Al": 3.63, "Ga": 3.63}, "method": "Learned potentials made this structure. NEP89 quenched the two films, and PET-MAD relaxed them, and then, with every mass set to 25 u, melted the middle of the stack at 5000 K, held it at 3200 K for 4.5 ps, cooled it to 1400 K in 9 ps and then to 100 K, and relaxed it. r²SCAN at 500 eV (PAW, Γ point, dipole correction) then relaxed it for up to 12 steps, towards 0.12 eV/Å. Atoms tagged 0 stayed where the potentials put them, and those tagged 2 moved as one body. The undoped stacks' and crystalline oxides' values were calculated beforehand in the DFT code, with the same PAW files. A threshold shift is the vacuum step of a blank, which is the same stack with a layer of HfO₂, less this stack's.", "check_against_measurements": "This method missed its check: for six elements, differences between mean shifts were 0.32 V off, where 0.25 was allowed and predicting no change gives 0.44. That supports a large change's direction, and not its size. The other quantities are unchecked. Measured with Al alone, in other stacks: +40 mV for each 10¹⁴/cm² (Suarez-Segovia et al., IEEE Electron Device Letters), and +0.12 V for 0.56 nm of its oxide (Zheng et al., IEEE Transactions on Electron Devices, 2022). No measured shift was compared for Ga.", "limits": "There is no silicon channel, gate metal or fixed charge, and the layer was put at the interface by hand. The potentials have no explicit long-range electrostatics. PET-MAD's energies favour large dipoles more than r²SCAN's do, so it probably exaggerates differences between layers. The slab's free faces can set its gap. The melt's height is fixed by an assumed volume for each oxide, which the added thickness mostly repeats.", "note": "This is one small glass. Its step scatters from glass to glass by 0.6 to 1.2 V, depending on the layer, so only the mean of many is a prediction. A state's shares are as the DFT code divides it among the atoms, and another division would give other shares.", "zero_of_the_shifts": "The blank only adds HfO₂ to HfO₂, which should shift nothing, yet its vacuum step lies 0.26 ± 0.05 V from that of the stack with no layer, for an unknown cause. So the zero of these shifts is unsure by about that much, and those from the blank were mostly more negative than the measured ones.", "threshold_shift_of_all_cells_V": {"mean": 0.173, "standard_error": 0.076, "cells": 128, "mean_from_the_stack_with_no_layer": 0.437}, "r2SCAN": {"vacuum_step_hafnia_less_silica_eV": -3.085, "slab_gap_eV": 3.038, "highest_filled_state_shares": {"O": 0.94, "Si": 0.01, "Hf": 0.0, "Ga": 0.03, "Al": 0.02}, "lowest_empty_state_shares": {"O": 0.4, "Si": 0.0, "Hf": 0.59, "Ga": 0.0, "Al": 0.0}, "threshold_shift_V": 1.72, "largest_force_left_eV_per_angstrom": 0.039, "dopants": {"Al": {"effective_coordination_number": 3.91, "oxygen_bond_angstrom": 1.769, "share_of_its_oxygens_on_Si": 0.46, "share_of_its_oxygens_on_Hf": 0.31}, "Ga": {"effective_coordination_number": 3.57, "oxygen_bond_angstrom": 1.825, "share_of_its_oxygens_on_Si": 0.31, "share_of_its_oxygens_on_Hf": 0.31}}, "Si_O_Si_bridges": 43, "oxygens_on_one_Si": 10, "O_O_bonds": 0}, "structure_from_the_learned_potentials": {"cell_angstrom": [10.5, 10.5, 29.0], "elements": "O O O O O Si Si O Si Si Si Si O O O O O O Si O O O Si O Si Si O Si Si O O O O O O Si O O O O Si O O O O Si Si Si O O O Si Si Si O O O O O O O Si O O O Si O O Si Si O O Hf O O O Hf Hf O O O O Hf O O Hf O O Hf O Hf O O O Hf O O O O O Hf Hf O O O O O O O Hf O O O O O O O Hf Hf Hf Hf O O O O O Hf O O Hf Hf O O Hf Hf O O Hf Hf O Hf Hf O O O O Ga O Al O O O Al O O O O O Al Al Ga Ga O Ga", "tags": "00011101110100101100001110110011101000110001010010101100001001111000111112211211212111211122221112222112222221121112112221112222221211211211122111111111111111111111", "positions_angstrom": [[0.65, 7.372, 8.794], [7.923, 1.244, 9.023], [8.606, 9.774, 6.01], [3.231, 4.092, 11.111], [2.819, 0.76, 11.163], [7.664, 7.12, 10.148], [7.054, 9.508, 6.452], [6.545, 8.135, 10.715], [8.25, 2.835, 9.383], [3.439, 7.95, 12.12], [3.577, 5.791, 7.385], [4.873, 8.51, 14.779], [9.646, 9.429, 8.317], [1.666, 3.479, 5.458], [9.102, 7.828, 10.335], [0.365, 2.667, 7.556], [1.027, 3.668, 12.177], [2.148, 8.405, 13.019], [6.63, 6.561, 7.188], [2.725, 1.775, 7.079], [2.504, 6.864, 6.786], [7.392, 6.573, 8.632], [2.576, 3.934, 12.586], [0.291, 1.258, 11.332], [6.45, 4.688, 10.955], [6.426, 0.661, 8.76], [5.366, 0.41, 9.957], [10.304, 2.775, 11.613], [10.016, 9.482, 6.749], [9.395, 3.806, 5.685], [9.641, 3.163, 10.146], [7.663, 5.756, 11.014], [4.649, 7.958, 13.24], [0.58, 0.2, 6.566], [5.177, 10.47, 12.374], [1.262, 1.297, 7.569], [8.175, 3.65, 7.998], [7.003, 2.709, 5.759], [6.994, 3.292, 10.315], [3.228, 6.591, 11.294], [0.353, 3.848, 6.409], [1.536, 0.612, 8.998], [5.041, 6.431, 7.476], [5.899, 4.451, 12.414], [3.737, 4.37, 6.639], [2.082, 5.582, 15.158], [5.783, 1.675, 6.068], [3.136, 2.977, 6.074], [8.526, 0.59, 14.602], [4.432, 2.27, 5.341], [5.584, 5.884, 17.707], [7.929, 3.869, 6.411], [3.644, 5.402, 10.279], [1.346, 0.346, 10.57], [6.676, 9.743, 8.025], [6.801, 7.912, 6.283], [5.627, 1.62, 7.702], [6.175, 0.134, 5.626], [3.333, 5.972, 16.2], [0.434, 5.36, 7.026], [0.163, 8.031, 6.333], [10.296, 8.53, 9.528], [0.743, 9.333, 10.575], [9.11, 2.878, 12.681], [8.467, 8.762, 17.927], [0.928, 6.899, 7.239], [2.892, 5.455, 8.816], [7.207, 5.324, 6.301], [4.226, 10.488, 11.081], [1.782, 8.476, 14.612], [5.245, 5.302, 10.029], [1.257, 6.992, 15.105], [10.008, 2.172, 18.136], [1.485, 10.499, 21.646], [10.229, 8.104, 23.656], [6.698, 6.374, 19.942], [6.786, 7.568, 18.257], [3.232, 1.415, 22.13], [1.324, 8.905, 17.874], [1.301, 4.31, 15.754], [6.734, 0.045, 23.601], [1.485, 1.349, 18.285], [10.23, 6.664, 22.133], [2.564, 5.23, 13.63], [4.926, 0.893, 18.231], [8.511, 4.911, 19.458], [4.981, 7.778, 21.843], [3.08, 9.039, 19.629], [1.398, 10.258, 19.547], [6.407, 1.945, 13.75], [4.982, 9.252, 23.231], [8.493, 5.25, 21.647], [3.232, 0.046, 23.603], [8.478, 7.776, 21.845], [3.317, 2.145, 18.432], [3.222, 1.001, 20.094], [8.387, 0.934, 18.026], [6.728, 8.104, 23.659], [4.981, 2.53, 21.839], [6.733, 5.294, 23.602], [4.982, 4.001, 23.23], [1.498, 5.15, 19.564], [3.158, 2.237, 16.33], [10.234, 5.295, 23.606], [3.232, 5.296, 23.604], [3.232, 8.106, 23.657], [8.493, 10.498, 21.647], [1.484, 5.248, 21.647], [10.234, 0.044, 23.604], [10.162, 7.652, 18.361], [1.333, 6.388, 18.016], [8.482, 2.527, 21.844], [3.356, 6.409, 19.713], [10.2, 9.045, 19.825], [10.48, 3.888, 19.258], [1.481, 7.777, 21.846], [10.487, 1.747, 16.279], [2.99, 7.723, 18.012], [3.23, 6.666, 22.132], [6.729, 6.665, 22.133], [1.482, 9.251, 23.232], [5.007, 3.413, 17.946], [6.704, 3.828, 19.791], [6.393, 1.827, 16.349], [4.986, 0.002, 21.646], [10.234, 2.854, 23.654], [8.482, 9.25, 23.232], [6.73, 2.856, 23.655], [1.485, 2.527, 21.842], [1.484, 4.0, 23.231], [8.432, 10.146, 19.564], [3.234, 2.855, 23.656], [6.718, 9.003, 19.758], [5.044, 4.959, 19.442], [6.731, 1.417, 22.131], [8.379, 3.456, 18.002], [10.128, 1.091, 19.961], [8.485, 4.0, 23.231], [4.911, 9.979, 19.595], [6.785, 1.056, 20.039], [6.76, 2.229, 18.387], [10.233, 1.414, 22.13], [4.983, 5.251, 21.645], [3.089, 3.866, 19.483], [5.316, 4.257, 15.106], [0.624, 9.5, 15.001], [4.872, 2.826, 16.136], [4.924, 8.476, 18.034], [6.785, 0.721, 15.047], [3.29, 8.678, 15.407], [3.746, 8.953, 10.88], [0.998, 1.524, 13.991], [5.308, 3.319, 13.496], [3.587, 2.916, 13.371], [8.09, 0.1, 11.798], [5.773, 9.821, 15.003], [10.211, 6.37, 20.015], [5.706, 7.316, 15.521], [5.068, 5.782, 15.996], [10.327, 0.57, 14.886], [6.645, 9.629, 11.66], [8.055, 1.486, 12.924], [8.535, 6.288, 18.025], [1.53, 2.547, 15.339]]}, "structure_after_r2SCAN": {"cell_angstrom": [10.5, 10.5, 29.0], "elements": "O O O O O Si Si O Si Si Si Si O O O O O O Si O O O Si O Si Si O Si Si O O O O O O Si O O O O Si O O O O Si Si Si O O O Si Si Si O O O O O O O Si O O O Si O O Si Si O O Hf O O O Hf Hf O O O O Hf O O Hf O O Hf O Hf O O O Hf O O O O O Hf Hf O O O O O O O Hf O O O O O O O Hf Hf Hf Hf O O O O O Hf O O Hf Hf O O Hf Hf O O Hf Hf O Hf Hf O O O O Ga O Al O O O Al O O O O O Al Al Ga Ga O Ga", "tags": "00011101110100101100001110110011101000110001010010101100001001111000111112211211212111211122221112222112222221121112112221112222221211211211122111111111111111111111", "positions_angstrom": [[0.65, 7.372, 8.794], [7.923, 1.244, 9.023], [8.606, 9.774, 6.01], [3.088, 3.903, 11.041], [2.798, 0.584, 11.166], [7.628, 7.019, 10.172], [7.054, 9.508, 6.452], [6.488, 8.011, 10.722], [8.194, 2.841, 9.387], [3.271, 7.729, 12.111], [3.577, 5.791, 7.385], [4.643, 7.92, 14.797], [9.646, 9.429, 8.317], [1.666, 3.479, 5.458], [9.065, 7.747, 10.333], [0.365, 2.667, 7.556], [0.928, 3.459, 12.296], [1.97, 8.181, 13.0], [6.63, 6.561, 7.188], [2.725, 1.775, 7.079], [2.504, 6.864, 6.786], [7.392, 6.573, 8.632], [2.517, 3.635, 12.532], [0.233, 1.19, 11.259], [6.368, 4.576, 11.064], [6.426, 0.661, 8.76], [5.375, 0.286, 9.989], [10.179, 2.645, 11.652], [10.016, 9.482, 6.749], [9.395, 3.806, 5.685], [9.54, 3.169, 10.228], [7.573, 5.664, 11.072], [4.457, 7.51, 13.225], [0.58, 0.2, 6.566], [5.138, 10.226, 12.393], [1.262, 1.297, 7.569], [8.175, 3.65, 7.998], [7.003, 2.709, 5.759], [6.891, 3.248, 10.279], [2.947, 6.395, 11.298], [0.353, 3.848, 6.409], [1.536, 0.612, 8.998], [5.041, 6.431, 7.476], [5.879, 4.152, 12.526], [3.737, 4.37, 6.639], [1.763, 5.132, 15.035], [5.783, 1.675, 6.068], [3.136, 2.977, 6.074], [8.259, 0.092, 14.598], [4.432, 2.27, 5.341], [4.993, 4.861, 17.773], [7.929, 3.869, 6.411], [3.525, 5.272, 10.301], [1.311, 0.274, 10.545], [6.676, 9.743, 8.025], [6.801, 7.912, 6.283], [5.627, 1.62, 7.702], [6.175, 0.134, 5.626], [2.856, 5.404, 16.302], [0.434, 5.36, 7.026], [0.163, 8.031, 6.333], [10.244, 8.486, 9.521], [0.698, 9.276, 10.568], [8.995, 2.694, 12.744], [7.944, 7.622, 18.023], [0.928, 6.899, 7.239], [2.892, 5.455, 8.816], [7.207, 5.324, 6.301], [4.193, 10.287, 11.089], [1.598, 8.065, 14.584], [5.14, 5.244, 10.22], [1.015, 6.557, 14.936], [9.483, 1.062, 18.177], [0.915, 9.266, 21.715], [9.66, 6.871, 23.725], [6.14, 5.194, 20.022], [6.25, 6.472, 18.37], [2.663, 0.182, 22.199], [0.803, 7.709, 17.987], [0.872, 3.876, 15.461], [6.164, -1.188, 23.67], [0.941, 0.118, 18.257], [9.661, 5.431, 22.202], [2.604, 4.857, 13.673], [4.37, -0.228, 18.202], [7.937, 3.75, 19.531], [4.411, 6.545, 21.912], [2.542, 7.896, 19.786], [0.864, 9.089, 19.602], [6.3, 1.601, 13.82], [4.412, 8.018, 23.3], [7.923, 4.017, 21.716], [2.662, -1.187, 23.671], [7.909, 6.543, 21.914], [2.758, 0.993, 18.361], [2.675, -0.121, 20.116], [7.867, -0.189, 18.037], [6.158, 6.871, 23.728], [4.412, 1.297, 21.908], [6.163, 4.061, 23.671], [4.412, 2.768, 23.299], [0.938, 3.939, 19.649], [2.612, 1.62, 16.335], [9.665, 4.062, 23.675], [2.662, 4.063, 23.673], [2.663, 6.873, 23.726], [7.923, 9.265, 21.716], [0.914, 4.015, 21.716], [9.664, -1.189, 23.673], [9.62, 6.478, 18.464], [0.792, 5.193, 18.122], [7.912, 1.294, 21.913], [2.785, 5.212, 19.864], [9.653, 7.869, 19.912], [9.92, 2.691, 19.361], [0.911, 6.544, 21.915], [10.114, 1.196, 16.327], [2.457, 6.534, 18.208], [2.66, 5.433, 22.2], [6.16, 5.432, 22.202], [0.912, 8.018, 23.301], [4.473, 2.333, 18.029], [6.138, 2.656, 19.856], [5.848, 1.025, 16.334], [4.417, -1.23, 21.715], [9.664, 1.621, 23.723], [7.912, 8.017, 23.301], [6.16, 1.622, 23.724], [0.915, 1.294, 21.911], [0.914, 2.767, 23.3], [7.901, 9.014, 19.604], [2.664, 1.622, 23.725], [6.183, 7.867, 19.851], [4.501, 3.814, 19.493], [6.161, 0.184, 22.2], [7.834, 2.324, 18.088], [9.591, -0.088, 20.024], [7.916, 2.767, 23.3], [4.365, 8.882, 19.635], [6.205, -0.115, 20.066], [6.203, 1.106, 18.398], [9.664, 0.181, 22.199], [4.413, 4.018, 21.714], [2.5, 2.674, 19.469], [4.914, 3.604, 15.221], [0.437, 9.038, 15.094], [4.379, 2.115, 16.132], [4.364, 7.367, 18.178], [6.487, 0.158, 14.93], [3.08, 8.192, 15.36], [3.686, 8.75, 10.915], [0.571, 1.04, 13.956], [5.189, 2.948, 13.502], [3.501, 2.527, 13.205], [8.064, 0.021, 11.755], [5.641, 9.155, 14.99], [9.642, 5.17, 20.096], [5.295, 6.633, 15.616], [4.585, 5.123, 16.043], [10.032, 0.008, 14.893], [6.639, 9.543, 11.561], [7.996, 1.269, 13.031], [7.97, 5.145, 18.124], [1.05, 2.096, 15.288]]}, "run_times": ["melt and quench of 2 cells with the learned potential PET-MAD, 64 runs (164 atoms): 2,013 to 5,082 s each on 4 vCPUs (AMD EPYC, Intel Xeon).", "r²SCAN relaxation, 128 runs (164 atoms): 107 to 628 s each on 16 vCPUs (AMD EPYC, Intel Xeon).", "HSE06 single point, 4 runs (164 atoms): 346 to 918 s each on 16 vCPUs (AMD EPYC, Intel Xeon)."]}